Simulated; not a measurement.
{"formula": "TiCuIn2", "space_group": "P4/mmm", "property": "orbital make-up of the electronic states", "method": {"name": "r²SCAN, with Löwdin's projections of the states", "program": "our DFT code", "known_error": "In our tests on 61 crystals, our DFT code and VASP agreed within 0.05 eV on a centre and 1 point on a share nine times in ten, but another choice of orbitals often changes a share by 10 to 60% of itself, and typically moves a centre by 0.1 eV, or by 0.3 for an early metal's d and 0.7 for a metal's p."}, "notes": ["Our DFT code projects the states on free atoms' orbitals, made orthogonal by Löwdin's method, and our own script averages over energy, so counts and shares are approximate.", "A shell's centre is the mean energy of the middle 80% of its filled states, over all its element's atoms, and its marks are the means around their 10% and 90% points. Its count includes its share of the bonds, so a formally empty shell has one too.", "Energies are from the Fermi level, and states are counted down to −12 eV, or −17 for Ti 3d, In 5s and In 5p. A shell may have gaps between its marks, so its centre is a mean and needn't be a level. Weight in a distant band can pull a mark far out, and the centre too.", "Densities of states are of both spins, and are converged to about 5%, except beside narrow peaks and in dips. Those at the Fermi level are averaged over about 0.1 eV, so beside a steep edge they take in its tail.", "The rest of the states lies in shells that aren't named, such as most elements' outer s, or in no orbital, as between the atoms. Most metals' empty p shells aren't projected on, so their neighbours' counts and shares take in part of that weight.", "These states are calculated without spin–orbit coupling, which would split In 5p."], "caution": "The crystal's structure or ground state is in some doubt; see the notes after the results.", "values": {"filled_shells": {"Ti 3d": {"electrons_per_atom": 3.0, "centre_eV": -1.36, "lower_mark_eV": -4.3, "upper_mark_eV": -0.3}, "Cu 3d": {"electrons_per_atom": 9.7, "centre_eV": -2.97, "lower_mark_eV": -3.6, "upper_mark_eV": -2.0}, "In 5s": {"electrons_per_atom": 1.1, "centre_eV": -6.12, "lower_mark_eV": -9.1, "upper_mark_eV": -2.0}, "In 5p": {"electrons_per_atom": 2.4, "centre_eV": -3.43, "lower_mark_eV": -7.5, "upper_mark_eV": -0.8}}, "states_at_the_fermi_level_per_eV_per_atom": 0.41, "mean_states_per_eV_per_atom_in_ranges_from_the_fermi_level": {"−1.5 to 0 eV": 0.64, "−0.3 to 0 eV": 0.43, "0 to 0.3 eV": 0.42, "0 to 1.5 eV": 0.63}, "shares_at_the_fermi_level_percent": {"Ti 3d": 67, "In 5p": 19, "Cu 3d": 6, "In 5s": 2, "the rest": 6}, "states_at_the_fermi_level_per_eV_per_atom_of_its_element": {"Ti 3d": 1.11, "Cu 3d": 0.092, "In 5s": 0.014, "In 5p": 0.16}}, "structure": {"cell": {"a": 4.232, "c": 3.973}, "sites": [["Ti", "1a", 0, 0, 0], ["Cu", "1c", 0.5, 0.5, 0], ["In", "2e", 0, 0.5, 0.5]], "relaxed_in": "r²SCAN", "starting_structure": "a calculated one from the Alexandria database"}, "ground_state": {"method": "r²SCAN", "program": "our DFT code", "energy_above_hull_meV_per_atom": 59, "magnetic_order": "antiferromagnetic", "kind_of_order_is_decided_in_this_method": false}, "notes_on_the_results": {"notes": ["Within 1.5 eV of the Fermi level the density of states, per eV and atom and averaged over about 0.1 eV, is highest (1.39) at +1.35 eV. Within 1.5 eV of the Fermi level it is lowest (0.27) at +0.75 eV.", "The remaining notes are on the crystal's structure and ground state.", "The magnetic order is undecided, since the lowest states are too close to rank with confidence. Only some starts reach its moments, and DFT often gives such a metal moments that the real one lacks, so this one's may not be real."]}, "run_times": {"this_property": ["Our DFT code, r²SCAN single point with density of states (8 atoms, 324 k-points, 2,057-point k-mesh for the density of states, spin-polarised): 32 s on 16 vCPUs (AMD EPYC)."]}}